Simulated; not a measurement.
{"formula": "BaCoSiO4", "space_group": "P6_3", "property": "magnetic ground state among collinear orders", "method": {"name": "r²SCAN+U (U = 2.3 eV on Co)", "program": "dft", "known_error": "On oxides and halides with a U in our tests, it told rightly whether a magnet has a net moment or is an antiferromagnet in 158 of 184, missed measured ordered moments by 0.3 μB on average, and gave an order to 10 of 11 that really have none. Its competing phases and elements may have used one too. Put on one zero, their energies agreed within 0.13 meV per atom in nine of ten, but about one magnetic run in fifty ended in another state."}, "notes": ["The moments are spins alone, and a site's is that within a sphere whose radius is about 0.4 of its atom's shortest bond.", "A label such as O1 counts that element's sites, in the structure's order.", "In our tests on oxides, the gap in r²SCAN with a U missed measured ones by 0.5 eV on average, and was about as often too wide as too narrow."], "caution": "Some of these results are doubtful; see the notes after them.", "structure": {"cell": {"a": 9.136, "c": 8.683}, "sites": [["Ba", "2a", 0, 0, 0], ["Ba", "2b", "1/3", "2/3", 0.0322], ["Ba", "2b", "1/3", "2/3", 0.538], ["Co", "6c", 0.0132, 0.3279, 0.2219], ["Si", "6c", 0.013, 0.3414, 0.8245], ["O", "6c", 0.0729, 0.3468, 1.0028], ["O", "6c", 0.0852, 0.2367, 0.7289], ["O", "6c", 0.0951, 0.5371, 0.7673], ["O", "6c", 0.1929, 0.7592, 0.3119]], "relaxed_in": "r²SCAN+U (U = 2.3 eV on Co)", "starting_structure": "a calculated one from the Materials Project"}, "values": {"magnetic_order": "antiferromagnetic", "kind_of_order_is_decided_in_this_method": false, "net_moment_μB_per_formula_unit": 0.0, "site_moments_μB": {"Co": [2.5, -2.5], "O1": [0.04, -0.04], "O2": [0.04, -0.04], "O3": [0.04, -0.04], "O4": [0.03, -0.03]}, "list_of_orders": [{"order": "the ground state's order (spins opposed in 2/3 of the Co–Co pairs at 5.09 Å, 2/3 at 5.22 Å, 1/3 at 5.24 Å and all at 5.44 Å)", "energy_meV_per_magnetic_atom": -1.5}, {"order": "spins opposed in 2/3 of the Co–Co pairs at 5.09 Å, 2/3 at 5.22 Å, 2/3 at 5.24 Å and 2/3 at 5.44 Å", "energy_meV_per_magnetic_atom": -1.3}, {"order": "spins opposed in 2/3 of the Co–Co pairs at 5.09 Å, 2/3 at 5.22 Å, 1/3 at 5.24 Å and 2/3 at 5.44 Å", "energy_meV_per_magnetic_atom": -1.2}, {"order": "spins opposed in 2/3 of the Co–Co pairs at 5.09 Å, 2/3 at 5.22 Å, 2/3 at 5.24 Å and 1/3 at 5.44 Å", "energy_meV_per_magnetic_atom": -1.0}, {"order": "parallel spins", "energy_meV_per_magnetic_atom": 0}]}, "ground_state": {"method": "r²SCAN+U", "program": "dft", "energy_above_hull_meV_per_atom": 17}, "notes_on_the_results": {"notes": ["By their coarse meshes of k-points, the list's energies can be several meV off.", "The magnetic order is undecided, since the lowest states are too close to rank with confidence. One of them has a net moment of 1.0 μB per formula unit, and the values are for another. Spins are opposed in 2/3 of the Co–Co pairs at 5.09 Å and in 2/3 at 5.22 Å.", "This is the lowest state found from 14 collinear starts. The list's distances and energies, per Co, are from rougher runs with fewer k-points, on the structure relaxed from parallel spins. With the full k-points, and relaxed only where that promised a gain, this state lies 1.5 meV per Co below parallel spins. Relaxing this order promised next to no gain, so its structure is the one to which the parallel start relaxed. In the rougher runs, an opposed order at −0.3 meV per Co has a gap in r²SCAN+U that is 0.08 eV wider than parallel spins'. The list leaves out further states, from −0.9 up.", "The electrons with a U may settle in several states, and this is the lowest that a search found in this cell."]}}